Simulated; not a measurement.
{"formula": "Ti4NbIr3", "space_group": "Pmmm", "property": "orbital make-up of the electronic states", "method": {"name": "r²SCAN, with Löwdin's projections of the states", "program": "our DFT code", "known_error": "In our tests on 61 crystals, our DFT code and VASP agreed within 0.05 eV on a centre and 1 point on a share nine times in ten, but another choice of orbitals often changes a share by 10 to 60% of itself, and typically moves a centre by 0.1 eV, or by 0.3 for an early metal's d and 0.7 for a metal's p."}, "notes": ["Our DFT code projects the states on free atoms' orbitals, made orthogonal by Löwdin's method, and our own script averages over energy, so counts and shares are approximate.", "A shell's centre is the mean energy of the middle 80% of its filled states, over all its element's atoms, and its marks are the means around their 10% and 90% points. Its count includes its share of the bonds, so a formally empty shell has one too.", "Energies are from the Fermi level, and states are counted down to −12 eV, or −17 for Ti 3d and Nb 4d. A shell may have gaps between its marks, so its centre is a mean and needn't be a level. Weight in a distant band can pull a mark far out, and the centre too.", "Densities of states are of both spins, and are converged to about 5%, except beside narrow peaks and in dips. Those at the Fermi level are averaged over about 0.1 eV, so beside a steep edge they take in its tail.", "The rest of the states lies in shells that aren't named, such as most elements' outer s, or in no orbital, as between the atoms. Most metals' empty p shells aren't projected on, so their neighbours' counts and shares take in part of that weight.", "These states are calculated without spin–orbit coupling, which would split Ir 5d."], "values": {"filled_shells": {"Ti 3d": {"electrons_per_atom": 2.8, "centre_eV": -2.58, "lower_mark_eV": -5.2, "upper_mark_eV": -0.5}, "Nb 4d": {"electrons_per_atom": 4.6, "centre_eV": -1.76, "lower_mark_eV": -4.1, "upper_mark_eV": -0.4}, "Ir 5d": {"electrons_per_atom": 8.0, "centre_eV": -3.83, "lower_mark_eV": -5.4, "upper_mark_eV": -2.2}}, "states_at_the_fermi_level_per_eV_per_atom": 0.59, "mean_states_per_eV_per_atom_in_ranges_from_the_fermi_level": {"−1.5 to 0 eV": 0.7, "−0.3 to 0 eV": 0.55, "0 to 0.3 eV": 0.61, "0 to 1.5 eV": 1.36}, "shares_at_the_fermi_level_percent": {"Ti 3d": 44, "Ir 5d": 30, "Nb 4d": 13, "the rest": 13}, "states_at_the_fermi_level_per_eV_per_atom_of_its_element": {"Ti 3d": 0.51, "Nb 4d": 0.63, "Ir 5d": 0.47}}, "structure": {"cell": {"a": 3.142, "b": 4.394, "c": 8.837}, "sites": [["Ti", "1a", 0, 0, 0], ["Ti", "1c", 0, 0, 0.5], ["Ti", "2r", 0, 0.5, 0.2521], ["Nb", "1f", 0.5, 0.5, 0], ["Ir", "1h", 0.5, 0.5, 0.5], ["Ir", "2s", 0.5, 0, 0.2585]], "relaxed_in": "r²SCAN", "starting_structure": "a calculated one from the Alexandria database"}, "ground_state": {"method": "r²SCAN", "program": "our DFT code", "energy_above_hull_meV_per_atom": 20, "magnetic_order": "none"}, "notes_on_the_results": {"notes": ["Within 1.5 eV of the Fermi level the density of states, per eV and atom and averaged over about 0.1 eV, is highest (1.92) at +1.30 eV. Within 1.5 eV of the Fermi level it is lowest (0.52) at −0.25 eV."]}, "run_times": {"this_property": ["Our DFT code, r²SCAN single point with density of states (8 atoms, 352 k-points, 2,520-point k-mesh for the density of states): 22 s on 16 vCPUs (AMD EPYC)."]}}